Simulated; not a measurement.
{"formula": "Mg3BN3", "space_group": "P6_3/mmc", "property": "point defect", "of": {"defect": "interstitial H"}, "method": {"name": "DD-RSH-CAM supercell at one k-point, with the atoms held where r²SCAN left them after a search in PBEsol, and corrected for its size", "program": "VASP 6.6.1, with our DFT code for the band gap and the permittivities, and pydefect 0.10.1 for the correction", "known_error": "Hydrogen's levels were 0.13 eV from measured ones on average in eight semiconductors."}, "notes": ["Charges from +1 to −1 were calculated, in a supercell of 126 atoms whose images lie 10.6 Å apart. There, at one mean-value k-point, away from Γ, VASP relaxed twelve defect structures with PBEsol, and then, with r²SCAN, the best at each charge that the defect held. A relaxation stops, often at its first step in the second functional, once it is predicted to gain under 4 meV more in the first or 8 meV in the second, and that gain is counted. One that runs out of steps may have up to 50 meV left. The size correction (after Kumagai and Oba) uses a static permittivity of 6.3 to 13.6 by axis.", "Only its likeliest places were calculated, so a lower one may have been missed. Only the nearest neighbours are listed, so longer bonds may be left out.", "The remaining notes are on the crystal's structure and ground state.", "The gap in r²SCAN is typically 20 to 30% too narrow, by our tests."], "caution": "The crystal's structure or ground state is in some doubt; see the notes after the results.", "structure": {"cell": {"a": 3.535, "c": 16.006}, "sites": [["Mg", "2b", 0, 0, 0.25], ["Mg", "4f", "1/3", "2/3", 0.1227], ["B", "2a", 0, 0, 0], ["N", "2c", "1/3", "2/3", 0.25], ["N", "4e", 0, 0, 0.0837]], "relaxed_in": "r²SCAN", "starting_structure": "a measured one from the Crystallography Open Database"}, "values": {"host_band_gap_eV": 3.54, "stable_charges": [1, -1], "transition_levels": [{"charges": "+1/-1", "above_valence_band_eV": 3.05, "below_conduction_band_eV": 0.49}]}, "ground_state": {"method": "r²SCAN", "program": "our DFT code", "energy_above_hull_meV_per_atom": 16, "magnetic_order": "none"}, "notes_on_the_results": {"notes": ["VASP then ran DD-RSH-CAM on two of the defect's structures and on the perfect cell, with the atoms held. Those are the states that were stable in r²SCAN or might become so, and the hybrid hasn't tested any other charge. The valence-band top is the perfect cell's highest level, moved by r²SCAN's step from its k-point to the true top, and the gap of 3.5 eV is DD-RSH-CAM's by our DFT code. DD-RSH-CAM's share of exact exchange falls from 100% at short range to 26% at long range, which is the inverse of the crystal's electronic permittivity, and is half way between at 0.4 Å.", "As the Fermi level rises through the gap, the defect's charge goes from +1 to −1. (+1/−1) lies 3.05 eV above the valence-band top and 0.49 eV below the conduction-band bottom. It takes more than one electron at once (negative U), and there the charge 0 lies 0.42 eV higher by a hydrogen-like estimate.", "Counting from the valence-band top, the study from r²SCAN's energies, in HSE06's gap of 2.5 eV, has (+1/−1) at 2.15 eV. That puts (+1/−1) 0.38 eV below HSE06's conduction-band bottom.", "At a charge of +1, it has 1 N at 1.03 Å. At a charge of −1, it has 1 B at 1.28 Å and 1 Mg at 1.95 Å.", "The remaining notes are on the crystal's structure and ground state.", "Only estimates put some other structures of this formula higher, so one may still be lower. They rest partly on a stored DFT result in our DFT code's r²SCAN+rVV10, shifted by a fit to the scale of our DFT code's r²SCAN, and partly on a structure that a learned potential relaxed, and DFT didn't."]}, "run_times": {"this_property": ["Our DFT code, r²SCAN DFPT permittivity and Born charges with their ground state (14 atoms, 128 k-points, further k-points of its own for the field's response): 10 s on 16 vCPUs (AMD EPYC).", "Our DFT code, RPA@r²SCAN dielectric matrix at one q-point with its ground state (14 atoms, 9 k-points, 723 empty bands, 150 eV screening cutoff): 11 s on 16 vCPUs (AMD EPYC).", "Our DFT code, DD-RSH-CAM single point (14 atoms, 98 k-points): 20 s on 16 vCPUs (AMD EPYC).", "Our DFT code, r²SCAN single point (14 atoms, 98 k-points): 6 s on 4 vCPUs (AMD EPYC).", "Our DFT code, HSE06 single point (14 atoms, 98 k-points): 17 s on 16 vCPUs (AMD EPYC).", "Our DFT code, r²SCAN single point with band energies (14 atoms, 128 k-points, bands at 4 k-points): 8 s on 4 vCPUs (AMD EPYC).", "Our DFT code, r²SCAN DFPT Γ-point phonons, permittivity and Born charges with their ground state (14 atoms, 128 k-points, further k-points of its own for the field's response): 18 s on 16 vCPUs (AMD EPYC).", "pydefect, finite-size charge corrections, 14 runs: 2 to 4 s each on 4 vCPUs (AMD EPYC), summing to 39 s.", "Its runs, timed or not, include those on the perfect crystal, and the semilocal search for the defect's structures."]}}